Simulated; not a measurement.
{"series": "Ti–Cl pairs in conductors", "what_changes": "the host", "about": "These values are gathered from the members' own records, and the series may have further members that aren't given here. A pair of members is compared in the methods that have both. The methods disagree on it if two put it in opposite orders, each by more than any stated margin, and it's otherwise too close to tell if one is within that margin. Signs are counted likewise. A percentage is null where the mean size is within the margin. Agreement between methods doesn't show that they're right.", "quantities": [{"quantity": "the greatest binding energy among the forms calculated, positive where the two attract, in eV", "methods_and_checks": ["Plane-wave PAW DFT in VASP 6.6.1, at 0 K and with no zero-point energy, in one periodic supercell of the ideal crystal. The learned potential PET-MAD proposed starts, and r²SCAN relaxed them. PBEsol and RPBE are single points on those structures, scaled to each one's own volume, and might themselves prefer others. All three share r²SCAN's corrections for a denser k-mesh and for elastic images. Against five measured pairs of substitutional metals in Cu and Ag, r²SCAN's mean error is 0.03 eV (29%), and it missed our mark on their differences, so close members may be out of order. It binds six measured pairs with interstitial guests in Nb and Ta 8 to 80% too weakly, which met our mark for two interstitials, and missed it for an interstitial with a substitutional guest. Compounds haven't been checked. In three tests in Al and Cu, a larger cell moved r²SCAN's values by 0.001 to 0.08 eV (2 to 60%)."], "members": [{"member": "Cu, with Ti (in place of Cu) and Cl (in place of Cu)", "note": "r²SCAN's are 2.35 Å apart.", "r²SCAN": 0.242, "PBEsol": 0.243, "RPBE": 0.249}, {"member": "Mo, with Ti (in place of Mo) and Cl (in place of Mo)", "note": "r²SCAN's are 2.60 Å apart.", "r²SCAN": 0.232, "PBEsol": 0.166, "RPBE": 0.176}, {"member": "Ru, with Ti (in place of Ru) and Cl (off-centre in a vacancy of Ru)", "note": "r²SCAN's are 2.30 Å apart. Its own record lists doubts.", "r²SCAN": 0.383, "PBEsol": 0.355, "RPBE": 0.34}], "agreement": {"margin": 0.02, "all methods": {"on_each_member's_sign": {"agree": 3, "disagree": 0}, "on_each_pair's_order": {"agree": 2, "disagree": 0, "too_close_to_tell": 1}}, "PBEsol against r²SCAN": {"on_each_member's_sign": {"agree": 3, "disagree": 0}, "on_each_pair's_order": {"agree": 2, "disagree": 0, "too_close_to_tell": 1}, "mean_difference": -0.031, "mean_absolute_difference_as_percent_of_the_mean_size": 11.1, "mean_absolute_difference_in_changes_between_members_as_percent_of_their_mean_size": 44.4}, "RPBE against r²SCAN": {"on_each_member's_sign": {"agree": 3, "disagree": 0}, "on_each_pair's_order": {"agree": 2, "disagree": 0, "too_close_to_tell": 1}, "mean_difference": -0.0307, "mean_absolute_difference_as_percent_of_the_mean_size": 12.4, "mean_absolute_difference_in_changes_between_members_as_percent_of_their_mean_size": 41.7}}}, {"quantity": "the binding energy of the closest form calculated (r²SCAN's lowest of any within 0.15 Å of the least distance), positive where the two attract, in eV", "methods_and_checks": ["Plane-wave PAW DFT in VASP 6.6.1, at 0 K and with no zero-point energy, in one periodic supercell of the ideal crystal. The learned potential PET-MAD proposed starts, and r²SCAN relaxed them. PBEsol and RPBE are single points on those structures, scaled to each one's own volume, and might themselves prefer others. All three share r²SCAN's corrections for a denser k-mesh and for elastic images. Against five measured pairs of substitutional metals in Cu and Ag, r²SCAN's mean error is 0.03 eV (29%), and it missed our mark on their differences, so close members may be out of order. It binds six measured pairs with interstitial guests in Nb and Ta 8 to 80% too weakly, which met our mark for two interstitials, and missed it for an interstitial with a substitutional guest. Compounds haven't been checked. In three tests in Al and Cu, a larger cell moved r²SCAN's values by 0.001 to 0.08 eV (2 to 60%)."], "members": [{"member": "Cu, with Ti (in place of Cu) and Cl (in place of Cu)", "note": "r²SCAN's are 2.35 Å apart.", "r²SCAN": 0.242, "PBEsol": 0.243, "RPBE": 0.249}, {"member": "Mo, with Ti (in place of Mo) and Cl (in place of Mo)", "note": "r²SCAN's are 2.40 Å apart.", "r²SCAN": 0.161, "PBEsol": 0.093, "RPBE": 0.117}, {"member": "Ru, with Ti (in place of Ru) and Cl (off-centre in a vacancy of Ru)", "note": "r²SCAN's are 2.30 Å apart. Its own record lists doubts.", "r²SCAN": 0.383, "PBEsol": 0.355, "RPBE": 0.34}], "agreement": {"margin": 0.02, "all methods": {"on_each_member's_sign": {"agree": 3, "disagree": 0}, "on_each_pair's_order": {"agree": 3, "disagree": 0}}, "PBEsol against r²SCAN": {"on_each_member's_sign": {"agree": 3, "disagree": 0}, "on_each_pair's_order": {"agree": 3, "disagree": 0}, "mean_difference": -0.0317, "mean_absolute_difference_as_percent_of_the_mean_size": 12.3, "mean_absolute_difference_in_changes_between_members_as_percent_of_their_mean_size": 31.1}, "RPBE against r²SCAN": {"on_each_member's_sign": {"agree": 3, "disagree": 0}, "on_each_pair's_order": {"agree": 3, "disagree": 0}, "mean_difference": -0.0267, "mean_absolute_difference_as_percent_of_the_mean_size": 12.0, "mean_absolute_difference_in_changes_between_members_as_percent_of_their_mean_size": 23.0}}}]}